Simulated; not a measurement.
{"formula": "TiTa2B4", "space_group": "Immm", "property": "relaxed structure and formation energy", "method": {"name": "r²SCAN", "program": "dft", "known_error": "On alloys and other crystals with few anions or none in our tests, it missed measured formation enthalpies by 0.05 eV per atom and volumes by 1.5% on average. Its competing phases and elements may have used any of our builds. Put on one zero, their energies agreed within 0.13 meV per atom in nine of ten, but about one magnetic run in fifty ended in another state."}, "notes": ["A learned potential took the relaxation's first steps, and DFT finished it. No distortion of lower symmetry was looked for, except any that an order of spins or orbitals brings, so the crystal may be unstable against one.", "The values with spin–orbit coupling rest on a further run, with no atom moved. All the others leave it out.", "The hull is built from a list of measured and predicted phases of these elements, in the same method. Most of those were relaxed by a learned potential and then loosely by DFT, which in a few left the potential's cell as it was.", "In our tests the cohesive energies of 22 transition metals missed by 0.4 eV per atom on average, and a compound carries its elements' errors in proportion.", "The states at the Fermi level are averaged over about 0.1 eV.", "A label such as B1 counts that element's sites, in the structure's order.", "The formation energy is relative to ω-Ti (lower in r²SCAN than its usual form), bcc Ta and α-rhombohedral B.", "Our list of phases has no other structure of this formula, so none was compared."], "structure": {"cell": {"a": 3.098, "b": 3.272, "c": 13.928}, "sites": [["Ti", "2a", 0, 0, 0], ["Ta", "4j", 0.5, 0, 0.1846], ["B", "4i", 0, 0, 0.4376], ["B", "4j", 0.5, 0, 0.3694]], "relaxed_in": "r²SCAN", "before_relaxation": {"source": "a calculated one from the Open Quantum Materials Database", "space_group": "Immm", "cell": {"a": 3.105, "b": 3.284, "c": 13.967}, "sites": [["Ti", "2a", 0, 0, 0], ["Ta", "4j", 0.5, 0, 0.1844], ["B", "4i", 0, 0, 0.4376], ["B", "4j", 0.5, 0, 0.3697]]}}, "values": {"formation_energy_eV_per_atom": -0.968, "energy_above_hull_meV_per_atom": 15, "cohesive_energy_eV_per_atom": 7.45, "band_gap_eV": 0.0, "states_at_fermi_level_per_eV_per_atom": 0.18, "unenhanced_sommerfeld_coefficient_mJ_per_K2_per_mol_of_atoms": 0.42, "density_g_per_cm3": 10.65, "volume_Å3_per_atom": 10.09, "magnetic_order": "none", "formation_energy_with_spin_orbit_eV_per_atom": -0.97, "band_gap_with_spin_orbit_eV": 0.0, "states_at_fermi_level_with_spin_orbit_per_eV_per_atom": 0.18, "dimensions_of_bonding": 3, "is_polar": false, "nearest_neighbours_Å": {"B–B": 1.74, "Ta–B": 2.36, "Ti–B": 2.41}, "neighbours": {"Ti": "12 B (8 at 2.41 and 4 at 2.45 Å), 4 Ta at 3.00 Å and 4 Ti (2 at 3.10 and 2 at 3.27 Å)", "Ta": "7 B (2 at 2.36, 4 at 2.38 and 1 at 2.57 Å), 8 Ta (4 at 2.90, 2 at 3.10 and 2 at 3.27 Å) and 2 Ti at 3.00 Å", "B1": "3 B (1 at 1.74 and 2 at 1.82 Å), 2 Ta at 2.36 Å and 4 Ti at 2.41 Å", "B2": "2 B at 1.82 Å (117° apart), 5 Ta (4 at 2.38 and 1 at 2.57 Å) and 2 Ti at 2.45 Å"}, "lowest_mixture_of_other_formulas": [{"formula": "TaB", "space_group": "Cmcm", "share_of_atoms": 0.571, "formation_energy_eV_per_atom": -0.884, "structure_is_from": "the Materials Project"}, {"formula": "TiB2", "space_group": "P6/mmm", "share_of_atoms": 0.429, "formation_energy_eV_per_atom": -1.115, "structure_is_from": "the Materials Project"}], "energy_above_that_mixture_meV_per_atom": 15}, "notes_on_the_results": {"notes": ["The relaxed crystal is itself among the listed phases, one from OQMD.", "No lower state came from starting with parallel spins.", "Its electrons could fill whole bands, but these overlap the next by at least 1.97 eV."]}, "run_times": {"relaxation_and_ground_state": ["The learned potential PET-MAD, first guess at the structure, which DFT may not use (7 atoms): 10 s on 4 vCPUs (Intel Xeon).", "r²SCAN single point, 5 runs (7 atoms): from 4 s (144 k-points, spin-polarised) to 12 s (1,296 k-points) on 4 vCPUs, summing to 38 s.", "r²SCAN relaxation, 2 runs (7 atoms): 8 s (512 k-points, 6 steps) and 11 s (1,296 k-points, 4 steps) on 4 vCPUs (AMD EPYC 9R45).", "r²SCAN single point with band energies (7 atoms, 640 k-points, bands at 512 k-points): 24 s on 4 vCPUs (Intel Xeon Platinum 8259CL).", "r²SCAN single point with density of states (7 atoms, 405 k-points, 3,240-point k-mesh for the density of states): 6 s on 16 vCPUs (AMD EPYC).", "r²SCAN+SOC single point with density of states (7 atoms, 405 k-points, 3,240-point k-mesh for the density of states): 3 s on one H100 GPU.", "Together these used 7.7 vCPU-minutes and 3 s of an H100."]}}